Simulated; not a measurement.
{"material": "amorphous Zn₆₂Ga₃₈ oxide", "nominal_atomic_percent": {"Ga": 17.35, "O": 54.34, "Zn": 28.31}, "how_its_cells_were_made": "The learned potential PET-MAD-S 1.6 cooled 6 melts of about 102 atoms (starting temperature 2700 to 3200 K) at 59 to 71 K/ps, with its pressure corrected to DFT's, to 45% of their starting temperature, and then to 300 K in a few ps. VASP, in r²SCAN+rVV10 without spin, then relaxed each glass's atoms and volume at 0 K. Springs kept the hot anions from pairing. So fast a quench leaves more disorder than a real glass has, and the composition may really crystallise or unmix.", "cell": "Number 6 of 6. One cell's values scatter about the glass's.", "atoms_in_the_cell": {"Ga": 18, "O": 56, "Zn": 29}, "structure": {"method": "A learned potential's quench, last relaxed in r²SCAN+rVV10 by our DFT code.", "cubic_cell_side_angstrom": 10.766, "positions_angstrom": {"Ga": [[0.61, 1.28, 8.37], [2.11, 10.63, 5.62], [8.54, 3.77, 5.55], [3.48, 0.91, 0.63], [4.7, 10.16, 3.42], [5.3, 7.15, 5.69], [7.91, 9.04, 7.16], [3.52, 5.78, 7.94], [1.14, 6.99, 9.34], [2.32, 7.79, 6.44], [9.48, 5.84, 3.63], [3.42, 0.99, 8.3], [9.96, 0.84, 5.89], [3.38, 8.82, 9.67], [9.19, 0.39, 2.77], [9.02, 3.24, 8.43], [10.26, 8.91, 4.51], [7.17, 8.23, 3.77]], "O": [[1.23, 9.0, 5.52], [0.36, 8.61, 2.75], [3.12, 7.71, 8.18], [6.84, 3.09, 1.15], [3.31, 10.52, 6.97], [4.74, 0.32, 1.83], [4.48, 4.55, 9.0], [5.49, 6.19, 4.17], [1.92, 3.36, 3.9], [5.51, 8.58, 2.93], [2.67, 6.32, 2.39], [3.88, 2.67, 0.46], [10.43, 4.52, 4.96], [10.4, 6.82, 10.41], [9.37, 3.87, 10.09], [1.31, 3.84, 0.65], [7.1, 5.79, 9.87], [5.36, 5.62, 1.32], [6.66, 3.3, 5.83], [5.03, 2.97, 3.48], [1.74, 0.55, 1.15], [7.24, 2.81, 8.73], [10.68, 5.6, 2.25], [5.54, 0.14, 4.83], [8.08, 4.5, 3.85], [2.64, 5.9, 6.24], [1.15, 10.27, 8.68], [7.52, 1.19, 2.93], [9.02, 9.46, 8.84], [6.44, 9.93, 7.8], [3.76, 10.65, 9.83], [9.96, 2.21, 2.29], [6.86, 8.23, 5.6], [10.44, 1.23, 10.02], [3.95, 8.37, 5.59], [8.13, 6.94, 2.74], [2.06, 5.43, 9.13], [7.77, 8.17, 0.41], [0.99, 1.14, 6.29], [10.62, 0.14, 4.04], [9.81, 7.14, 4.93], [6.93, 0.25, 10.44], [9.72, 10.31, 1.14], [8.34, 7.29, 7.7], [9.41, 9.81, 6.19], [2.89, 0.16, 3.91], [2.15, 2.23, 8.74], [5.36, 6.0, 7.11], [4.88, 7.99, 10.31], [0.54, 7.38, 7.59], [8.78, 4.67, 7.18], [1.81, 8.33, 10.6], [9.74, 1.81, 7.57], [4.97, 1.75, 7.79], [8.58, 9.42, 3.51], [9.07, 2.11, 4.95]], "Zn": [[5.96, 4.44, 4.39], [6.49, 1.74, 4.56], [7.4, 3.95, 10.37], [0.7, 10.18, 10.61], [5.12, 6.03, 10.17], [8.21, 3.08, 2.49], [8.87, 0.09, 10.18], [9.23, 8.49, 1.73], [4.46, 6.84, 2.63], [6.49, 0.95, 8.65], [1.21, 7.29, 1.68], [7.11, 5.85, 7.92], [7.08, 6.51, 1.15], [1.53, 4.78, 5.27], [1.28, 10.35, 2.74], [10.49, 5.0, 0.34], [6.44, 1.15, 1.3], [0.02, 2.79, 3.93], [5.03, 3.72, 1.61], [3.37, 2.11, 3.75], [1.8, 4.63, 2.33], [8.79, 7.59, 9.62], [10.65, 9.23, 7.74], [0.33, 2.2, 0.72], [5.66, 3.51, 7.67], [5.08, 9.94, 6.43], [6.32, 9.2, 10.41], [2.71, 3.73, 9.98], [9.83, 6.4, 6.72]]}}, "density": {"method": "The volume that VASP's r²SCAN+rVV10 gave after the learned potential's quench.", "known_error": "It was 4% from the measured density (root mean square) in 45 oxide glasses and dense films.", "g_per_cm3": 5.38}, "thermal_conductivity": {"method": "Calculated by the harmonic theory of Allen and Feldman, in r²SCAN+rVV10 without spin, by our plane-wave PAW DFT code. That relaxed the cell's atoms again at its volume, to 0.003 eV/Å, and found its force constants by perturbation theory, at 500 eV and Γ. They were interpolated to 4×4×4 wavevectors, with the long-ranged forces of the Born charges. A mode's diffusivity sums its couplings to the others by the heat flux, and we gave that sum's delta function a Gaussian's standard deviation of 0.95 meV, which is four spacings of the lower half of the modes. The modes have Bose–Einstein statistics, and the structure is frozen at every temperature. Anharmonicity, the long free paths of sound waves, any electrons' heat and a film's interfaces are left out.", "known_error": "It usually reads low, and it failed its check on films. For about 55 bulk oxide glasses at room temperature, it gave a median 0.8 of the measured value, and 0.65 to 1.1 for eight in ten. About a quarter of those were measured as diffusivities, which we multiplied by our own heat capacities. For 19 oxide and nitride films the median was 0.8 too, but that range was 0.5 to 1.6, and it predicted the changes between one laboratory's films no better than assuming none. In–Zn and In–Ga–Zn oxides read 0.45 to 0.75, and no oxide of Hf or Zr could be checked. Other temperatures are nearly unchecked, and the cold values can be much lower still, as Si₃N₄'s was at 100 K.", "at_300_k_w_per_m_k": 0.823, "along_x_y_and_z_at_300_k_w_per_m_k": [0.818, 0.848, 0.804], "by_temperature_w_per_m_k": {"100 K": 0.492, "150 K": 0.631, "200 K": 0.721, "250 K": 0.782, "300 K": 0.823, "400 K": 0.874, "500 K": 0.901, "600 K": 0.917}}, "dielectric_response": {"method": "Perturbation theory in r²SCAN+rVV10 by our DFT code, on a shifted 2×2×2 mesh, with the ions' part from the harmonic modes at Γ. One soft mode can dominate that part in a cell.", "known_error": "These weren't themselves checked against measurements. In 356 oxide cells both constants were a median 2% above those of a method in VASP, whose static constant erred by about 25% against measured oxides. That one was 1.6 to 1.8 times too high for five of nine films with much La or Zr, and only 0.4 to 0.6 of the four highest measured constants, those of Nb₂O₅, SrTa₂O₆, LaLuO₃ and a bismuth borate.", "electronic_dielectric_constant": 3.93, "static_dielectric_constant": 16.1, "mean_born_charges_e": {"Ga": 2.92, "O": -2.02, "Zn": 2.08}}, "run_times": ["r²SCAN+rVV10 relaxation, perturbation theory with a field and Allen–Feldman sums in our DFT code (103 atoms): 637 s on 16 vCPUs (AMD EPYC)."]}